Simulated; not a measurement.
{"formula": "La2AuGa10", "space_group": "I4/mmm", "property": "Mössbauer parameters", "of": {"nucleus": "197Au"}, "method": {"name": "r²SCAN", "program": "dft", "known_error": "Those of linear gold(I) were 11 to 38% too small, and those of square-planar gold(III) up to 1.9 mm/s off, most of all where the measured one is near zero."}, "notes": ["Spin–orbit coupling is left out, which can move the gradients at and beside Au. In our tests it moved some heavy elements' by next to nothing, and Bi's in Bi₂Se₃ by over half.", "The line was fitted to shifts from −1.47 to +2.45 mm/s, so one outside that range may be further off."], "structure": {"cell": {"a": 4.501, "c": 25.668}, "sites": [["La", "4e", 0, 0, 0.1477], ["Au", "2a", 0, 0, 0], ["Ga", "4d", 0, 0.5, 0.25], ["Ga", "4e", 0, 0, 0.3012], ["Ga", "4e", 0, 0, 0.3965], ["Ga", "8g", 0, 0.5, 0.0531]], "relaxed_in": "r²SCAN", "starting_structure": "a guess, made by putting other elements into another crystal's structure, and relaxing or resizing it with learned potentials"}, "values": {"sites": {"Au": {"isomer_shift_mm_per_s": null, "quadrupole_splitting_mm_per_s": 0.46, "Vzz_1e21_V_per_m2": 4.38, "asymmetry": 0, "Vzz_axis": "along c"}}}, "ground_state": {"method": "r²SCAN", "program": "dft", "energy_above_hull_meV_per_atom": 0, "magnetic_order": "none"}, "notes_on_the_results": {"notes": ["The parameters are for atoms at rest. Velocities are for the γ ray of 77.3 keV. The splitting has the sign of eQVzz, for the ground level's tabulated quadrupole moment Q of +547 mb (Stone, IAEA, INDC(NDS)-0833, 2021).", "At Au the isomer shift comes out as +3.31 mm/s.", "By Löwdin's projections in the DFT code, Au's d orbitals hold 9.48 electrons, and dxy + dx²−y² − (dxz + dyz)/2 − dz² is −0.02, with z along the axis of Vzz. These counts move charge from anions to cations, so they compare only between sites with like neighbours, and to about 0.03 electron. A positive imbalance makes Vzz more positive, but uneven p orbitals, which aren't counted, often outweigh it.", "The isomer shift is against a source in Pt, from the density at the nucleus by a straight line that is fitted to the measured shifts of 12 sites. It misses those by nearly a fifth of their range, so the shift isn't given as a value."]}, "run_times": {"this_property": ["r²SCAN single point with electric field gradients (13 atoms, 800 k-points): 98 s on 4 vCPUs (Intel Xeon).", "r²SCAN single point with electric field gradients on a coarser k-mesh as a check (13 atoms, 400 k-points): 50 s on 4 vCPUs (Intel Xeon).", "r²SCAN single point (13 atoms, 400 k-points): 40 s on 4 vCPUs (AMD EPYC).", "Together these used 13 vCPU-minutes."]}}